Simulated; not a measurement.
{"formula": "Nd3Ni13B2", "space_group": "P6/mmm", "property": "relaxed structure and ground state", "method": {"name": "vdW-DF2", "program": "VASP 6.6.1", "in_general": "The crystal is relaxed with density functional theory in VASP, a plane-wave PAW code, using vdW-DF2, a nonlocal van der Waals functional, with spin. DFT starts from a learned potential's guess (PET-MAD or PET-OMat) where that lies near the starting structure, and from the starting structure too where the guess goes far. A few collinear magnetic orders are tried wherever a moment survives, and the relaxation keeps the starting symmetry unless such an order lowers it. All this is at 0 K, for perfectly ordered crystals, without zero-point energy, spin–orbit coupling or a Hubbard U. VASP gives the energies, forces and stresses, and our own optimiser moves the atoms and the cell, with the stress corrected for the finite cutoff.", "caveats": ["Holding 4f in the core can leave false steps in formation energy against La and Lu, which keep it in the valence. We haven't measured them in vdW-DF2. A frozen 4f shell overstates the lanthanides' contraction. In our r²SCAN tests against measured cells, insulators' volumes were typically 2% too large with Pr or Nd and 1 to 2% too small with Dy to Tm, against 0.5% too large with Y, La or Lu.", "This functional's exchange is a GGA's, which makes a magnetic insulator's gap far too narrow, or closes it. In our test rev-vdW-DF2 gave NiCl₂ 1.0 eV, where HSE06 gave 4.2.", "Our PAW files hold the 4f electrons of Nd in the core, as those of a trivalent ion, so its 4f moments and levels are left out unless a method treats that shell by name."]}, "notes": ["Nd is calculated as trivalent, with its 4f electrons held in the core, so their moment and levels are left out.", "Holding 4f in the core can leave false steps in formation energy against La and Lu, which keep it in the valence. We haven't measured them in vdW-DF2. A frozen 4f shell overstates the lanthanides' contraction. In our r²SCAN tests against measured cells, insulators' volumes were typically 2% too large with Pr or Nd and 1 to 2% too small with Dy to Tm, against 0.5% too large with Y, La or Lu.", "This functional's exchange is a GGA's, which makes a magnetic insulator's gap far too narrow, or closes it. In our test rev-vdW-DF2 gave NiCl₂ 1.0 eV, where HSE06 gave 4.2."], "structure": {"cell": {"a": 5.173, "c": 11.21}, "sites": [["Nd", "1a", 0, 0, 0], ["Nd", "2e", 0, 0, 0.329], ["Ni", "3g", 0.5, 0, 0.5], ["Ni", "4h", "1/3", "2/3", 0.3183], ["Ni", "6i", 0.5, 0, 0.1304], ["B", "2c", "1/3", "2/3", 0]], "relaxed_in": "vdW-DF2", "starting_structure": "a measured one from the Crystallography Open Database", "before_relaxation": {"space_group": "P6/mmm", "cell": {"a": 5.005, "c": 10.904}, "sites": [["Nd", "1a", 0, 0, 0], ["Nd", "2e", 0, 0, 0.328], ["Ni", "3g", 0.5, 0, 0.5], ["Ni", "4h", "1/3", "2/3", 0.323], ["Ni", "6i", 0.5, 0, 0.134], ["B", "2c", "1/3", "2/3", 0]]}}, "values": {"volume_Å3_per_atom": 14.43, "density_g_per_cm3": 7.78, "formation_energy_eV_per_atom": -0.382, "band_gap_eV": 0.0, "magnetic_order_without_4f_moments": "ferromagnetic", "net_spin_moment_without_4f_moments_μB_per_formula_unit": 1.2, "largest_atomic_spin_moment_without_4f_moments_μB": 0.26}, "measured": ["Measured at an unlisted temperature: a = 5.005 Å and c = 10.904 Å (Dopovidi Akademii Nauk Ukrains'koi RSR, Seriya A: Fiziko-Matematichni Ta Tekhnichni Nauki 43, 87, 1981; COD 1510785). The relaxed volume is 9.8% larger. In the measured cell, the relaxed fractional coordinates put every atom within 0.06 Å of its measured place."], "notes_on_the_results": {"notes": ["Relaxed Nd₃Ni₁₃B₂: space group P6/mmm, 18 atoms in the primitive cell, 14.43 Å³ per atom, 7.78 g/cm³", "Neighbours: Nd1 has 12 Ni at 2.97 Å, 6 B at 2.99 Å and 2 Nd at 3.69 Å. Nd2 has 18 Ni (6 at 2.99, 6 at 3.22 and 6 at 3.41 Å) and 2 Nd at 3.69 and 3.83 Å. Ni1 has 8 Ni (4 at 2.53 and 4 at 2.59 Å) and 4 Nd at 3.22 Å [icosahedron]. Ni2 has 9 Ni (3 at 2.53, 3 at 2.58 and 3 at 2.99 Å) and 3 Nd at 2.99 Å. Ni3 has 2 B at 2.09 Å (91° apart), 6 Ni (2 at 2.58 and 4 at 2.59 Å) and 4 Nd (2 at 2.97 and 2 at 3.41 Å) [1 more Ni at 2.92 Å]. B has 6 Ni at 2.09 Å and 3 Nd at 2.99 Å [BNi₆Nd₃ tricapped trigonal prism].", "Formation energy: −0.382 eV per atom, from double hcp Nd (space group P6_3/mmc), ferromagnetic fcc Ni (space group Fm-3m) and α-rhombohedral B (space group R-3m).", "Magnetism: undecided, since the lowest states are too close to rank with confidence. One has opposed spins and no net moment, and the results here are for another, which is ferromagnetic, with a net moment of 1.20 μB per formula unit (μ₀M = 0.054 T). The moments within atomic spheres, whose radii are about 0.4 of each atom's shortest bond and so grow with it, are Ni1 0.26, Ni2 0.15 μB. DFT often gives a metal weak moments that the real one lacks, so these may not be real. Nd's 4f moment is left out, since its 4f electrons are held in the core.", "No state is clearly lower than this one, of those found from six collinear starts. On the structure relaxed from parallel spins, rougher runs with fewer k-points give the states these energies in meV per magnetic atom, by the share of Ni2–Ni2 pairs that are opposed: all at 7.14 Å, −0.7; parallel (0.3 μB on only 3/7 of the Ni), 0; no moments, +2.7. With the full k-points, and relaxed only where that promised a gain, the best other state lies 0.6 meV per magnetic atom lower. That is within these runs' error, and here parallel spins are shown. The atoms that count as magnetic here are 54% of the Ni.", "Band gap (vdW-DF2): none, so it is a metal. The density of states at the Fermi level, averaged over about 0.1 eV, is 0.76 per eV per atom. Its spin polarisation is 43%, in favour of the minority spin."]}, "run_times": {"this_calculation": ["The learned potential PET-OMat, first guess at the structure, which DFT may not use (18 atoms): 7 s on 4 vCPUs (AMD EPYC).", "VASP, vdW-DF2 single point, 10 runs: from 2.4 min (18 atoms, 108 k-points, light settings) to 34 min (36 atoms, 128 k-points, spin-polarised) on 32 vCPUs, summing to 2.0 h.", "The learned potential PET-OMat, finite-difference Hessian to precondition DFT's relaxation (18 atoms): 11 s on 4 vCPUs (AMD EPYC).", "VASP, vdW-DF2 relaxation (18 atoms, 108 k-points, spin-polarised, 4 steps): 16 min on 32 vCPUs (AMD EPYC).", "VASP, vdW-DF2 single point with band energies (18 atoms, 256 k-points, bands at 60 k-points, spin-polarised): 18 min on 32 vCPUs (AMD EPYC).", "Together these used 82 vCPU-hours."]}}